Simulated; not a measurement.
{"formula": "Ge3N4", "space_group": "Fd-3m", "property": "the gap and the moments in a hybrid functional", "method": {"name": "a hybrid functional, starting from the crystal as relaxed in r²SCAN", "program": "dft", "settings": {"hybrid": "B3LYP"}, "run_in": "B3LYP", "as_run": ["The DFT code calculated the crystal as relaxed in r²SCAN, with no atom moved, in B3LYP, which has 20% exact exchange at every range, with parameters fitted to molecules."], "in_general": "Bands and any moments are made self-consistent in the hybrid from the ground state's magnetic order, with atoms held and without spin–orbit coupling. The less a crystal screens, the more exact exchange it needs. In our tests against 125 nonmagnetic solids' measured gaps, HSE06 was mostly nearer where PBE0 gave under 5 eV, which averaged 0.5 too wide. PBE0 was nearer above. Beyond 6.5 eV both fell short. The DFT code gives the levels and the moments, and our own scripts find the band edges among them."}, "notes": ["The DFT code calculated the crystal as relaxed in r²SCAN, with no atom moved, in B3LYP, which has 20% exact exchange at every range, with parameters fitted to molecules."], "structure": {"origin_choice": 2, "cell": {"a": 8.215}, "sites": [["Ge", "8a", 0.125, 0.125, 0.125], ["Ge", "16d", 0.5, 0.5, 0.5], ["N", "32e", 0.2581, 0.2581, 0.2581]], "relaxed_in": "r²SCAN", "starting_structure": "a calculated one from the Materials Project"}, "values": {"band_gap_by_B3LYP_in_eV": 3.86}, "notes_on_the_results": {"notes": ["Band gap (B3LYP): 3.86 eV, indirect, from a point near k = (0.56, 0.56, 0) to Γ. The least direct gap is 3.91 eV, at Γ. r²SCAN's own gap is 2.68 eV, and its least direct gap is 2.71 eV. Here k is in the reciprocal axes of the conventional cell."]}, "run_times": {"this_calculation": ["B3LYP single point with band energies (14 atoms, 4×4×4 k-mesh, bands at 1 k-point): 32 s on 16 vCPUs (AMD EPYC)."]}}